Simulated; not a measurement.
{"formula": "CaAg2F6", "space_group": "P-1", "property": "surface energy and band edges", "of": {"face": "(0 1 0)", "termination": "F, with Ag at 0.24 Å beneath it as cut"}, "method": {"name": "r²SCAN+rVV10 on a slab, with HSE06 for the band edges that are marked so", "program": "dft"}, "notes": ["The slab is bare and stoichiometric. A learned potential (PET-OMat) chose its cut and starting positions, from which r²SCAN+rVV10 relaxed it, with its middle held.", "The remaining notes are on the crystal's structure and ground state.", "Without a U, the gap in r²SCAN+rVV10 of a compound with moments on an open d shell can be several times too narrow.", "r²SCAN+rVV10 can choose the wrong magnetic order, or give one to a crystal that really has none."], "caution": "Some of these results are doubtful; see the notes after them.", "structure": {"cell": {"a": 3.898, "b": 5.44, "c": 6.246, "alpha": 104.49, "beta": 105.08, "gamma": 97.99}, "sites": [["Ag", "2i", 0.3498, 0.3371, 0.6663], ["Ca", "1a", 0, 0, 0], ["F", "2i", 0.1331, 0.8842, 0.3388], ["F", "2i", 0.1836, 0.3846, 0.3232], ["F", "2i", 0.4692, 0.7573, 0.016]], "relaxed_in": "r²SCAN+rVV10", "starting_structure": "a calculated one from the Alexandria database", "slab": {"atoms": 54, "thickness_A": 15.4, "surface_cell": {"a": 6.25, "b": 7.8, "gamma": 105.1}}}, "values": {"surface_energy_J_per_m2": null, "ionisation_energy_eV": null, "electron_affinity_eV": null}, "ground_state": {"method": "r²SCAN+rVV10", "program": "dft", "energy_above_hull_meV_per_atom": 58, "magnetic_order": "antiferromagnetic", "kind_of_order_is_decided_in_this_method": false}, "notes_on_the_results": {"notes": ["The slab, or the cell that it's set against, may not have kept the crystal's state of spins and orbitals, since the slab has under a quarter of that cell's gap. So its figures are unreliable, and none is given as a value.", "The cut breaks 8.5 Ag–F (2.17 Å) bonds per nm², besides 17.0 Ag–F (2.62 to 2.74 Å) contacts, for the two new faces together.", "The remaining notes are on the crystal's structure and ground state.", "The crystal's relaxation began in space group C2/m with 9 atoms in the primitive cell, and didn't keep that symmetry.", "The magnetic order is undecided, since a start with parallel spins from this structure ends lower.", "Against the structure on which the magnetic orders were first compared, the lowest one's relaxation strains the crystal by up to 14.2% and shifts atoms by up to 0.66 Å.", "Relaxed from the crystal's structure, a start with parallel spins ends as low or lower, so the magnetic order is in doubt."], "on_the_method": {"known_error": "None applies, since it gives no value."}}, "run_times": {"this_property": ["The learned potential PET-OMat, first guess at the structure, which DFT may not use (18 atoms): 9 s on 4 vCPUs (AMD EPYC).", "The learned potential PET-OMat, screening and relaxations of candidate slabs, 4 runs: from 2.0 min (at most 96 atoms, 1 face) to 8.4 min (at most 96 atoms, 15 faces) on 16 vCPUs (AMD EPYC), summing to 16 min.", "r²SCAN+rVV10 relaxation in a fixed cell, 7 runs (spin-polarised, cell with vacuum): from 32 s (36 atoms, 12 k-points, 7 steps) to 2.6 min (36 atoms, 30 k-points, 7 steps) on 16 vCPUs, summing to 12 min.", "r²SCAN+rVV10 single point, 12 runs (spin-polarised): from 11 s (18 atoms, 160 k-points) to 4.7 min (54 atoms, 63 k-points, cell with vacuum) on 16 vCPUs, summing to 18 min.", "r²SCAN+rVV10 single point with band energies, 5 runs (spin-polarised): from 7 s (18 atoms, 30 k-points, bands at 1 k-point) to 9.4 min (108 atoms, 15 k-points, bands at 17 k-points, cell with vacuum) on 16 vCPUs, summing to 19 min.", "HSE06 single point with band energies (18 atoms, 30 k-points, bands at 5 k-points, spin-polarised): 49 s on 16 vCPUs (Intel Xeon).", "HSE06 single point, 3 runs (spin-polarised, cell with vacuum): from 3.7 min (36 atoms, 12 k-points) to 15 min (72 atoms, 6 k-points) on 16 vCPUs, summing to 25 min.", "Together these used 24 vCPU-hours.", "These runs were for 3 cuts of its faces together."]}}